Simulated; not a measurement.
{"formula": "PbOsO3", "space_group": "Fd-3m", "property": "magnetic moments under pressure", "method": {"name": "r²SCAN, from cells of slightly less and more volume with the shape and atoms relaxed, at 0 K", "program": "dft", "known_error": "In our tests of r²SCAN on three strongly magnetic metals, the net moment's fall with pressure was within 12% of the measured one in two of them, but three times too small in YFe₂, and in 29 crystals whose d ln m/d ln V was 1 or more, another meta-GGA found no magnetic order in half, and typically differed by a factor of two in the rest."}, "notes": ["The values leave out spin–orbit coupling.", "The remaining notes are on the crystal's structure and ground state.", "Without a U, r²SCAN can turn an insulating oxide or halide with moments into a metal.", "The magnetic orders were compared without spin–orbit coupling, which is strong on Os, and can change which is lowest.", "r²SCAN can give a metal moments that are too large, or that the real one lacks, and can choose the wrong order."], "caution": "Some of these results are doubtful; see the notes after them.", "structure": {"origin_choice": 2, "cell": {"a": 10.342}, "sites": [["Pb", "16c", 0, 0, 0], ["Os", "16d", 0.5, 0.5, 0.5], ["O", "48f", 0.4308, 0.125, 0.125]], "relaxed_in": "r²SCAN", "starting_structure": "a calculated one from the Materials Project"}, "values": {"log_moment_slope_with_log_volume": 1.59, "hydrostatic_bulk_modulus_GPa": 166}, "ground_state": {"method": "r²SCAN", "program": "dft", "energy_above_hull_meV_per_atom": 71, "magnetic_order": "antiferromagnetic"}, "notes_on_the_results": {"notes": ["With 2% less and more volume (steps of 0.02 in ln V), and the shape and atoms relaxed, in the same magnetic order, the pressure changes by +3.45 and −3.19 GPa, which is a bulk modulus of 166 GPa.", "The integral of the spin density's size, which is 0.30 μB per atom, changes by −3.33% when squeezed and by +3.05% when stretched, so d ln m/d ln V is 1.59.", "Its elastic constants didn't settle whether the structure is mechanically stable, and these results are for it with its symmetry kept.", "The remaining notes are on the crystal's structure and ground state.", "In its magnetic order, a distortion shifts atoms by up to 0.06 Å, which is averaged out in the structure that is given."]}, "run_times": {"this_property": ["r²SCAN relaxation in a fixed cell, 5 runs (40 atoms, 245 k-points, spin-polarised): from 2.4 min (5 steps) to 3.4 min (6 steps) on 16 vCPUs (AMD EPYC), summing to 14 min."]}}